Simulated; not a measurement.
{"formula": "BaLaNpO6", "space_group": "P-31c", "property": "spin–orbit splittings at the band edges", "method": {"name": "r²SCAN with spin–orbit coupling", "program": "dft", "known_error": "In our tests on 11 semiconductors with no atom heavier than tellurium, r²SCAN's split-off energies were typically 5% under the measured ones (in Carrier and Wei, arXiv:cond-mat/0403409), while its gaps are usually too narrow, and its spin splittings have had only one test against measurement (Sakano et al., arXiv:1205.3005)."}, "notes": ["The bands, and so the gap, were made self-consistent with spin–orbit coupling, with no atom moved.", "The crystal has an inversion, which with time reversal keeps every level twofold, so no band's spins are split.", "The remaining notes are on the crystal's structure and ground state.", "Where empty 5f levels set the gap, that in r²SCAN can be far narrower than a hybrid functional's, and we haven't tested it against measurement.", "With spin–orbit coupling a gap in r²SCAN is usually too narrow, so it needn't be nearer the real one than the gap without."], "caution": "Some of these results are doubtful; see the notes after them.", "structure": {"cell": {"a": 6.127, "c": 10.196}, "sites": [["Ba", "2b", 0, 0, 0], ["La", "2c", "1/3", "2/3", 0.25], ["Np", "2d", "2/3", "1/3", 0.25], ["O", "12i", 0.0468, 0.3969, 0.6447]], "relaxed_in": "r²SCAN", "starting_structure": "a calculated one from the Alexandria database"}, "values": {"r²SCAN_gap_without_the_coupling_eV": 1.46, "r²SCAN_gap_with_the_coupling_eV": 1.16, "valence_top_at": "M", "conduction_bottom_at": "Γ", "valence_spin_splitting_meV": 0, "valence_spin_splitting_coefficient_α_eV_Å": 0, "conduction_spin_splitting_meV": 0, "conduction_spin_splitting_coefficient_α_eV_Å": 0}, "ground_state": {"method": "r²SCAN", "program": "dft", "energy_above_hull_meV_per_atom": 102, "magnetic_order": "none"}, "notes_on_the_results": {"notes": ["Without the coupling, the valence edge at M has three levels within 328 meV. With it, the second pair of levels there lies 263 meV lower than the first, and the third 406 meV lower. The closest fit to one threefold level has a split-off energy of 177 meV. That doesn't count as a value, since levels so far apart may be unrelated, and fit by chance.", "Without the coupling, the conduction edge isn't a threefold level that lies clear of the other bands, so it gets no split-off energy."]}, "run_times": {"this_property": ["r²SCAN+SOC single point with band energies (18 atoms, 48 k-points, with a search for the band edges over many further k-points): 2.2 min on 16 vCPUs (AMD EPYC)."]}}